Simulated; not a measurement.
{"formula": "CsGeBr3", "space_group": "R3m", "property": "the gap and the moments in a hybrid functional", "method": {"name": "a hybrid functional, starting from the crystal as relaxed in r²SCAN+rVV10", "program": "dft", "settings": {"hybrid": "r2SCANh"}, "run_in": "r²SCANh", "as_run": ["The DFT code calculated the crystal as relaxed in r²SCAN+rVV10, with no atom moved, in r²SCANh, which has 10% exact exchange at every range, with the rest of exchange and correlation from r²SCAN."], "in_general": "Bands and any moments are made self-consistent in the hybrid from the ground state's magnetic order, with atoms held and without spin–orbit coupling. The less a crystal screens, the more exact exchange it needs. In our tests against 125 nonmagnetic solids' measured gaps, HSE06 was mostly nearer where PBE0 gave under 5 eV, which averaged 0.5 too wide. PBE0 was nearer above. Beyond 6.5 eV both fell short. The DFT code gives the levels and the moments, and our own scripts find the band edges among them."}, "notes": ["The DFT code calculated the crystal as relaxed in r²SCAN+rVV10, with no atom moved, in r²SCANh, which has 10% exact exchange at every range, with the rest of exchange and correlation from r²SCAN."], "structure": {"cell": {"a": 7.827, "c": 9.849}, "sites": [["Cs", "3a", 0, 0, 0], ["Ge", "3a", 0, 0, 0.4767], ["Br", "9b", 0.1606, 0.8394, 0.3423]], "relaxed_in": "r²SCAN+rVV10", "starting_structure": "a calculated one from the Materials Project"}, "values": {"band_gap_by_r²SCANh_in_eV": 1.64}, "notes_on_the_results": {"notes": ["Band gap (r²SCANh): 1.64 eV, direct, at the zone-boundary point k = (0, 0, 1.5). r²SCAN+rVV10's own gap is 1.20 eV, and direct. Here k is in the reciprocal axes of the conventional cell."]}, "run_times": {"this_calculation": ["r²SCANh single point with band energies (5 atoms, 108 k-points, bands at 1 k-point): 14 s on 16 vCPUs (AMD EPYC)."]}}